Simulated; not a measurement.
{"formula": "Cu2F3", "space_group": "Imm2", "property": "plasma frequency and Fermi velocity", "method": {"name": "r²SCAN+U (U = 3 eV on Cu)", "program": "The DFT code and BoltzTraP2 26.3.1", "known_error": "In our tests on 28 metals, its plasma frequencies missed the measured ones by 13% in the median and were mostly too high, most of all in the magnets Fe and FeSn, at 1.7 and 2.6 times the measured."}, "notes": ["BoltzTraP2 interpolated the bands from 1331 irreducible k-points. The sums over the Fermi surface are at 300 K, without spin–orbit coupling. The plasma frequency is Drude's, unscreened. All electrons are taken to have one mean free path λ, which isn't calculated. Correlations that make electrons heavier are left out.", "These figures depend on the U, and this method can leave a real Mott insulator metallic.", "These are the figures of the magnetic order that is given, and can change much with that order.", "The remaining notes are on the crystal's structure and ground state.", "r²SCAN+U can choose the wrong magnetic order, or give one to a crystal that really has none."], "caution": "Some of these results are doubtful; see the notes after them.", "values": {"plasma_frequency_eV": 1.81, "rms_fermi_velocity_1e5_m_per_s": 1.89, "resistivity_times_mean_free_path_1e-16_ohm_m2": 28.5, "lowest_plasma_frequency_eV": 0.54, "highest_plasma_frequency_eV": 3.04, "resistivity_times_mean_free_path_along_best_axis_1e-16_ohm_m2": 10.1, "resistivity_times_mean_free_path_along_worst_axis_1e-16_ohm_m2": 319, "spin_polarisation_of_current_percent": -100}, "structure": {"cell": {"a": 4.037, "b": 9.547, "c": 3.177}, "sites": [["Cu", "4d", 0, 0.1537, 0], ["F", "2a", 0, 0, 0.4216], ["F", "4d", 0, 0.3102, 0.5742]], "relaxed_in": "r²SCAN+U (U = 3 eV on Cu)", "starting_structure": "a calculated one from the Open Quantum Materials Database"}, "ground_state": {"method": "r²SCAN+U", "program": "dft", "energy_above_hull_meV_per_atom": 147, "magnetic_order": "ferromagnetic", "kind_of_order_is_decided_in_this_method": false}, "notes_on_the_results": {"notes": ["The plasma frequency is 3.04 eV along a, 0.55 along c and 0.54 along b, with a root mean square of 1.81.", "The resistivity times λ is 10.1 × 10⁻¹⁶ Ω m² along a, 304 along c and 319 along b, with a harmonic mean of 28.5.", "The mean plasma frequency is 0.00 eV for the majority spin and 1.81 eV for the minority spin, which add in squares. In these sums the two spins have 0.00 and 0.43 states per eV and atom. With one relaxation time, the current's spin polarisation is 100%, in favour of the minority spin.", "Its free electrons move almost only along one direction. Such a metal often opens a gap by a Peierls distortion, which needs a larger cell or less symmetry than the relaxation allows.", "The remaining notes are on the crystal's structure and ground state.", "Another structure of this formula, one built by analogy with a form of Ag₂F₃, in space group C2/c, lies 22 meV per atom below the crystal.", "The lowest calculated mixture of competing phases rests on the fitted energy of Cu, with which that metal's compounds are usually off by 0.1 eV for each of its atoms, and seldom by over 0.3. Alloys and other metal-rich compounds of Cu are left out in r²SCAN+U, and one of them might lower the mixture.", "The magnetic order is undecided, since the lowest states are too close to rank with confidence.", "The crystal comes out as a metal with its U, which suits insulators: a U favours moments, and an order of charges or orbitals that would open a gap can be missed."]}, "run_times": {"this_property": ["r²SCAN+U single point with band energies, 6 runs (5 atoms, 1,536 k-points, spin-polarised): from 14 s (bands at 192 k-points) to 23 s (bands at 666 k-points) on 16 vCPUs (AMD EPYC), summing to 1.9 min.", "BoltzTraP2, band interpolation and Boltzmann transport, 3 runs (5 atoms, 2 bands): from 4 s (192 irreducible k-points) to 12 s (1,331 irreducible k-points) on 4 vCPUs (AMD EPYC), summing to 21 s.", "Together these used 31 vCPU-minutes."]}}